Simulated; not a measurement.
{"formula": "EuV2O2F8", "space_group": "P-1", "property": "Bader charges", "method": {"name": "r²SCAN+rVV10, with Bader's analysis of the density", "program": "our DFT code", "known_error": "In our tests on over 100 crystals, our DFT code's and VASP's mean charges of an element differed by 0.01 e in the median, and by about 0.3 e at most, in perchlorates, where our DFT code's match a calculation with all the electrons."}, "notes": ["Sites are numbered by element in the order of the structure's list, and are given only where an element's atoms differ by 0.05 e or more.", "A Bader charge is not an oxidation state: in a salt it's usually smaller, and in an alloy it also counts how the atoms share the space.", "Our own script averages the atoms' charges, and gives any maximum of the density on a bond between two like atoms of a non-metal or metalloid to those atoms.", "Electrons between the atoms, as in an electride, count as an atom's unless the density has a maximum there.", "The remaining notes are on the crystal's structure and ground state.", "r²SCAN can make the volume of a compound of divalent Eu 5% too small. It also binds trivalent Eu too weakly, by about 0.6 eV for each Eu atom beyond its usual error, in our test against measurement."], "caution": "The crystal's structure or ground state is in some doubt; see the notes after the results.", "values": {"mean_charges_e": {"Eu": 2.13, "V": 2.37, "O": -0.65, "F": -0.7}, "charges_of_unlike_sites_e": {"F1": -0.67, "F2": -0.68, "F3": -0.73, "F4": -0.7}, "mean_basin_volumes_Å3": {"Eu": 15.7, "V": 6.7, "O": 15.6, "F": 13.0}}, "structure": {"cell": {"a": 4.873, "b": 5.303, "c": 6.925, "alpha": 106.29, "beta": 106.17, "gamma": 90.6}, "sites": [["Eu", "1a", 0, 0, 0], ["V", "2i", 0.3472, 0.3504, 0.7339], ["O", "2i", 0.3688, 0.2787, 0.5055], ["F", "2i", 0.0157, 0.166, 0.7133], ["F", "2i", 0.1551, 0.6474, 0.7615], ["F", "2i", 0.3188, 0.4263, 0.0962], ["F", "2i", 0.4675, 0.9111, 0.1661]], "relaxed_in": "r²SCAN+rVV10", "starting_structure": "a guess, made by putting other elements into another crystal's structure, and relaxing or resizing it with learned potentials"}, "ground_state": {"method": "r²SCAN+rVV10", "program": "our DFT code", "energy_above_hull_meV_per_atom": 0, "magnetic_order": "ferromagnetic", "kind_of_order_is_decided_in_this_method": false}, "notes_on_the_results": {"notes": ["The remaining notes are on the crystal's structure and ground state.", "The crystal's relaxation moved far from the starting structure.", "Its Eu has a moment of about 6 μB, which marks it as trivalent, or nearly so. The real trivalent ion has no moment in its ground state, since its orbital moment, which is left out here, cancels its spin. r²SCAN+rVV10 also puts its one empty majority-spin 4f level at or just above the Fermi level, which closes any real gap or makes it far too narrow.", "The magnetic order is undecided, since the lowest states are too close to rank with confidence.", "The ground state's Fermi level lies about 0.1 eV above a gap of about 0.4 eV, with 1 electron between them for every 13 atoms. r²SCAN puts europium's filled 4f states too high, which often closes a gap, and then makes its magnetic order unreliable. In that functional the crystal's electrons nearly fill whole bands, so the real one may well be a semiconductor.", "r²SCAN+rVV10 can choose the wrong magnetic order in a metal."]}, "run_times": {"this_property": ["Our DFT code, r²SCAN+rVV10 single point with Bader charges (13 atoms, 624 k-points, spin-polarised): 4.2 min on 16 vCPUs (Intel Xeon)."]}}